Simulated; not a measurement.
{"formula": "Cu3Mg(OH)6Cl2", "space_group": "P-3m1", "property": "one free layer's structure and bands, and the energy to peel it off the crystal", "method": {"name": "r²SCAN+rVV10, with HSE06 for the gap that is marked so", "program": "dft", "known_error": "Layers with moments or a Hubbard U are all but untested against measurement, and in our tests of r²SCAN+rVV10 on others its exfoliation energies lay within the wide scatter of measurements for three crystals and 35% under the one measurement for a fourth, the gaps of 11 monolayers were on average a fifth narrower than tunnelling spectra give on a substrate (which itself narrows them), and the ionisation energies of three dichalcogenides were within 0.15 eV of the usual values on a substrate, so that with the narrow gaps their affinities came out 0.4 to 0.6 eV too large, while wide-gap BN's ionisation energy was 1.5 eV too small. Those tests were all without HSE06."}, "notes": ["The layers touch through hydrogen atoms and may be held by hydrogen bonds, which hold none of the crystals in our tests.", "The layer's values leave out spin–orbit coupling.", "The free layer keeps the order of spins that it has within the crystal, and no other was tried.", "The shortest contact between the crystal's layers is H–Cl.", "The layer was relaxed with about 14 Å of vacuum between its images, keeping its symmetry, and wasn't tested for distortions or unstable vibrations. Its cell is converged to about 0.3% by its stress, with any steps made between relaxations in fixed cells.", "The space group and the ground state are the bulk crystal's, as are the sizes of the errors in the later notes, though their warnings about the method hold for the layer too.", "The remaining notes are on the crystal's structure and ground state.", "Without a U, the gap in r²SCAN+rVV10 of a compound with moments on an open d shell can be several times too narrow.", "r²SCAN+rVV10 can choose the wrong magnetic order, or give one to a crystal that really has none."], "caution": "Some of these results are doubtful; see the notes after them.", "values": {"exfoliation_energy_meV_per_Å2": 45.1, "exfoliation_energy_meV_per_atom": 83, "layer_band_gap_eV": 0.98, "layer_gap_is_direct": null, "layer_least_direct_gap_within_one_spin_eV": 1.05, "layer_least_direct_gap_at": "M", "layer_band_gap_hse06_eV": 3.53, "layer_ionisation_energy_eV": 5.52, "layer_electron_affinity_eV": 4.54, "layer_magnetic_order": "ferromagnetic", "layer_net_moment_μB_per_formula_unit": 3.0, "layer_thickness_between_outermost_nuclei_Å": 4.05, "layer_strain_when_freed_percent": 0.0, "layer_spacing_in_the_crystal_Å": 5.72, "shortest_contact_between_layers_Å": 2.26}, "structure": {"free_layer": {"layer_group_in_its_standard_setting": "p-3m1", "cell": {"a": 6.196, "b": 6.196, "gamma": 120.0}, "columns": ["element", "x", "y", "height_Å", "moment_within_its_sphere_μB"], "atoms": [["Cu", 0.0, 0.5, 0.0, 0.71], ["Cu", 0.5, 0.0, 0.0, 0.71], ["Cu", 0.5, 0.5, 0.0, 0.71], ["Mg", 0.0, 0.0, 0.0, 0.0], ["O", 0.174, 0.348, -0.915, 0.06], ["O", 0.174, 0.826, -0.915, 0.06], ["O", 0.652, 0.826, -0.915, 0.06], ["O", 0.348, 0.174, 0.915, 0.06], ["O", 0.826, 0.174, 0.915, 0.06], ["O", 0.826, 0.652, 0.915, 0.06], ["H", 0.1856, 0.3712, -1.87, 0.0], ["H", 0.1856, 0.8144, -1.87, 0.0], ["H", 0.6288, 0.8144, -1.87, 0.0], ["H", 0.3712, 0.1856, 1.87, 0.0], ["H", 0.8144, 0.1856, 1.87, 0.0], ["H", 0.8144, 0.6288, 1.87, 0.0], ["Cl", 0.6667, 0.3333, -2.027, 0.01], ["Cl", 0.3333, 0.6667, 2.027, 0.01]], "relaxed_in": "r²SCAN+rVV10"}, "bulk_crystal": {"cell": {"a": 6.196, "c": 5.717}, "sites": [["Cu", "3e", 0.5, 0, 0], ["Mg", "1a", 0, 0, 0], ["O", "6i", 0.1753, 0.8247, 0.1586], ["H", "6i", 0.2, 0.8, 0.3226], ["Cl", "2d", "1/3", "2/3", 0.628]], "relaxed_in": "r²SCAN+rVV10", "starting_structure": "a measured one from the Crystallography Open Database"}}, "ground_state": {"method": "r²SCAN+rVV10", "program": "dft", "energy_above_hull_meV_per_atom": 0, "magnetic_order": "ferromagnetic", "kind_of_order_is_decided_in_this_method": false}, "notes_on_the_results": {"notes": ["The layer's gap comes out indirect, with its valence top at Γ and its conduction bottom at M, but by under 0.1 eV, too little for the method to settle.", "In HSE06, by the DFT code, at the same positions and without spin–orbit coupling, the layer's gap is 3.53 eV. The crystal's gap in HSE06 is 3.81 eV.", "The remaining notes are on the crystal's structure and ground state.", "The magnetic order is undecided, since the lowest states are too close to rank with confidence."]}, "run_times": {"this_property": ["r²SCAN+rVV10 single point, 7 runs (18 atoms, spin-polarised): from 13 s to 26 s (both of those: 80 k-points) on 4 vCPUs (AMD EPYC), summing to 2.2 min.", "r²SCAN+rVV10 single point, 3 runs (18 atoms, 80 k-points, spin-polarised): 10 to 12 s each on 16 vCPUs (AMD EPYC), summing to 32 s.", "r²SCAN+rVV10 relaxation in a fixed cell, 4 runs (18 atoms, spin-polarised): from 10 s (16 k-points, cell with vacuum, 4 steps) to 18 s (16 k-points, cell with vacuum, 6 steps) on 16 vCPUs (AMD EPYC), summing to 56 s.", "r²SCAN+rVV10 single point with band energies, 2 runs (18 atoms, 25 k-points, spin-polarised, cell with vacuum): 11 s (bands at 20 k-points) and 14 s (bands at 34 k-points) on 16 vCPUs.", "HSE06 single point with band energies (18 atoms, 36 k-points, bands at 2 k-points, spin-polarised, cell with vacuum): 44 s on 32 vCPUs (AMD EPYC).", "HSE06 single point (18 atoms, 48 k-points, spin-polarised): 24 s on 16 vCPUs (AMD EPYC).", "Together these used 69 vCPU-minutes."]}}